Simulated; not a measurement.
{"formula": "DyVO4", "space_group": "I4_1/amd", "property": "lattice thermal conductivity", "of": {"temperature_K": 300}, "method": {"name": "the phonons' Boltzmann equation with three-phonon, four-phonon and isotope scattering, and wave-like tunnelling between branches, on forces from r²SCAN", "program": "Our DFT code, phono3py 4.13 and FourPhonon 1.3, with our own scripts for the force constants", "known_error": "In our test of r²SCAN near 300 K on 44 crystals that are bonded in three dimensions, it lay typically 13% above single crystals' measured values and 50% above polycrystals', and one in ten was off by a factor of 2."}, "notes": ["The conductivity is a mean over directions, for the perfect lattice as it is at 0 K, whether or not that survives to this temperature.", "The force constants were fitted to the forces in 76 randomly displaced supercells, with Born charges found by perturbation theory in our DFT code with r²SCAN.", "The strongest bonds set the cubic forces' share, which says little of a loosely held atom.", "The carriers' medians are weighted by the heat that each mode carries, and that of the free path needn't be the product of the other two. These medians follow whichever modes still carry the heat, so more scattering can raise them.", "Branches are counted from the lowest at each wavevector.", "The phonons' mesh has 686 wavevectors, and a listed mode's share of the heat is that of all its equivalent wavevectors together. The modes nearest Γ also stand for the longer waves that the mesh misses, so their shares, and those of the lowest frequencies, depend on the mesh.", "Tunnelling between branches is in the conductivity, and is left out of the shares of the heat and of the medians.", "The 4f levels of Dy, which scatter phonons and hold heat in a real crystal, are left out.", "Wavevectors q are in the reciprocal axes of the conventional cell.", "Our tests of these vibrations against measurement had no crystal with a partly filled 4f shell in the core.", "The remaining notes are on the crystal's structure and ground state.", "Dy is calculated as trivalent, with its 4f electrons held in the core, so their moment and levels are left out. Its PAW file is pslibrary's, regenerated with an added f projector that was set by agreement with VASP.", "The gap in r²SCAN is usually too narrow, but the 4f levels that are left out, above all Pr's and Tb's, can really lie inside a wide gap, and make the real one narrower still."], "caution": "The crystal's structure or ground state is in some doubt; see the notes after the results.", "values": {"conductivity_W_per_m_K": 8.3, "conductivity_by_axis_W_per_m_K": {"a": 7.7, "b": 7.7, "c": 9.6}, "isotopically_pure_conductivity_W_per_m_K": 8.4, "conductivity_in_100_nm_grains_W_per_m_K": 5.6, "conductivity_by_axis_within_one_100_nm_grain_W_per_m_K": {"a": 5.1, "b": 5.1, "c": 6.7}, "frequency_below_which_heat_is_carried_in_100_nm_grains_cm-1": {"50%": 77, "90%": 286}, "percent_of_heat_by_the_lowest_three_branches_in_100_nm_grains": 70, "lattice_thermal_diffusivity_mm2_per_s": 3.6, "isochoric_heat_capacity_MJ_per_m3_K": 2.32, "heat_carriers": {"median_free_path_nm": 36, "median_speed_km_per_s": 3.0, "median_lifetime_ps": 11, "percent_of_heat_capacity_that_carries_half_the_heat": 1.5}, "frequency_below_which_heat_is_carried_cm-1": {"50%": 65, "90%": 167}, "percent_of_heat_by_frequency_cm-1": {"0 to 50": 30, "50 to 100": 46, "100 to 150": 11, "150 to 200": 4, "200 to 250": 1, "250 to 300": 1, "300 to 350": 3, "over 350": 4}, "percent_of_heat_by_branch": {"1": 35, "2": 25, "3": 19, "4": 1, "5": 3, "6": 3, "7 to 36": 14}, "modes_that_carry_the_most_heat": [{"branch": 3, "at": "q = (1/7, 0, 1/7)", "equivalent_wavevectors": 8, "frequency_cm-1": 66, "speed_km_per_s": 6.4, "lifetime_ps": 15, "percent_of_heat": 3.7}, {"branch": 1, "at": "q = (1/7, 0, 0)", "equivalent_wavevectors": 4, "frequency_cm-1": 12, "speed_km_per_s": 1.7, "lifetime_ps": 360, "percent_of_heat": 3.5}, {"branch": 3, "at": "q = (1/7, 0, 0)", "equivalent_wavevectors": 4, "frequency_cm-1": 44, "speed_km_per_s": 6.3, "lifetime_ps": 26, "percent_of_heat": 3.3}, {"branch": 3, "at": "q = (1/7, 1/7, 1/7)", "equivalent_wavevectors": 8, "frequency_cm-1": 72, "speed_km_per_s": 6.0, "lifetime_ps": 14, "percent_of_heat": 2.6}, {"branch": 2, "at": "q = (1/7, 0, 0)", "equivalent_wavevectors": 4, "frequency_cm-1": 19, "speed_km_per_s": 2.9, "lifetime_ps": 92, "percent_of_heat": 2.5}, {"branch": 1, "at": "q = (1/7, 0, 1/7)", "equivalent_wavevectors": 8, "frequency_cm-1": 25, "speed_km_per_s": 2.7, "lifetime_ps": 55, "percent_of_heat": 2.4}, {"branch": 2, "at": "q = (1/7, 0, 1/7)", "equivalent_wavevectors": 8, "frequency_cm-1": 41, "speed_km_per_s": 4.1, "lifetime_ps": 22, "percent_of_heat": 2.3}, {"branch": 2, "at": "q = (2/7, 1/7, 0)", "equivalent_wavevectors": 8, "frequency_cm-1": 47, "speed_km_per_s": 5.1, "lifetime_ps": 19, "percent_of_heat": 2.2}], "heat_capacity_weighted_anharmonic_linewidth_percent_of_frequency": 2.1, "cubic_forces_at_classical_thermal_displacements_percent_of_harmonic": 14, "four_phonon_percent_of_heat_carrying_phonons_scattering": 7, "tunnelling_percent_of_conductivity": 4}, "structure": {"origin_choice": 2, "cell": {"a": 7.122, "c": 6.269}, "sites": [["Dy", "4a", 0, 0.75, 0.125], ["V", "4b", 0, 0.25, 0.375], ["O", "16h", 0, 0.066, 0.2008]], "relaxed_in": "r²SCAN", "starting_structure": "a measured one from the Crystallography Open Database"}, "ground_state": {"method": "r²SCAN", "program": "our DFT code", "energy_above_hull_meV_per_atom": 0, "magnetic_order_without_4f_moments": "none"}, "notes_on_the_results": {"notes": ["The conductivity would be 8% higher without four-phonon scattering, and 1% higher in the relaxation-time approximation.", "Our own correction for the longest sound waves, which phono3py's mesh samples poorly, gives 11% of the conductivity.", "The grains' walls are taken to scatter every phonon. The conductivity in grains includes 0.37 W/(m K) of tunnelling, which was calculated again with the walls' scattering added to the modes' widths. The values by axis within one grain include tunnelling.", "Tunnelling isn't calculated again for the mean values without four-phonon scattering and with one isotope of each element, but is held at 0.37 W/(m K).", "By the fitted force constants, the lowest optical mode at Γ is 91 cm⁻¹, moving the atoms mostly perpendicular to c, with 100% of its kinetic energy on O; and the lowest mode of the waves that double the cell, at the zone-boundary point q = (0, 0, 1), is 51 cm⁻¹, moving the atoms mostly perpendicular to c, with 65% of its kinetic energy on Dy, 18% on O and 17% on V. A mode can be low because its atoms are heavy, so these shares needn't show which atom is held most loosely.", "A separate calculation of its harmonic spectrum, by frozen waves, found no imaginary mode at its own wavevectors.", "The remaining notes are on the crystal's structure and ground state.", "Learned potentials relaxed some other structures of this formula and put them higher, and DFT didn't calculate them, so one may still be lower."]}, "run_times": {"this_property": ["Drawing of randomly displaced supercells: 1 s on 4 vCPUs (Intel Xeon).", "Our DFT code, r²SCAN single point, 66 runs: from 10 s (36 atoms, 4 k-points) to 25 s (48 atoms, 2×2×2 k-mesh) on 4 vCPUs (AMD EPYC), summing to 19 min.", "Our DFT code, r²SCAN single point, 14 runs (60 atoms): from 11 s to 22 s (both of those: 2×2×2 k-mesh) on 16 vCPUs, summing to 3.2 min.", "Our DFT code, r²SCAN DFPT permittivity and Born charges with their ground state (12 atoms, 4×4×4 k-mesh): 1.8 min on 4 vCPUs (AMD EPYC).", "phono3py and FourPhonon, phonon Boltzmann transport with three-phonon scattering and randomly sampled four-phonon processes, after a fit of force constants to given forces (12 atoms, 686 three-phonon q-points): 2.5 min on 16 vCPUs (AMD EPYC).", "Together these used 2.9 vCPU-hours."]}}